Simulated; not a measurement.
{"formula": "Tl2IrBr2Cl4", "space_group": "C2/m", "property": "magnetocrystalline anisotropy and orbital moments", "method": {"name": "r²SCAN with spin–orbit coupling, by second variation with a local stand-in for r²SCAN's exchange–correlation kernel in the spins' response", "program": "dft", "known_error": "On 20 ferromagnetic metals in our tests, given their measured structures and orders, it had the measured easy direction for 15 and the anisotropy constant within a factor of two for 10, but another order can reverse its sign."}, "notes": ["These values belong to the calculated collinear order, which may well not be the real one, and another order would have others.", "The finest k-mesh has 1,568 points, with 134 empty bands and a smearing of 0.1 eV.", "The remaining notes are on the crystal's structure and ground state.", "Without a U, r²SCAN+rVV10 can turn an insulating oxide or halide with moments into a metal.", "r²SCAN+rVV10 can give a metal moments that are too large, or that the real one lacks, and can choose the wrong order."], "caution": "The crystal's structure or ground state is in some doubt; see the notes after the results.", "values": {"anisotropy_constant_MJ_per_m3": null}, "structure": {"cell": {"a": 12.088, "b": 6.88, "c": 6.902, "beta": 125.02}, "sites": [["Tl", "4i", 0.2486, 0, 0.7612], ["Ir", "2a", 0, 0, 0], ["Br", "4i", 0.2481, 0, 0.2712], ["Cl", "8j", 0.0105, 0.2384, 0.7728]], "relaxed_in": "r²SCAN+rVV10", "starting_structure": "a calculated one from the Alexandria database"}, "ground_state": {"method": "r²SCAN+rVV10", "program": "dft", "energy_above_hull_meV_per_atom": 4, "magnetic_order": "ferromagnetic"}, "notes_on_the_results": {"notes": ["None of the figures below is given as a value, since it is an oxide or a halide that comes out as a metal, which is often false and then spoils the anisotropy.", "Spin–orbit coupling is added to the collinear state by second variation. In r²SCAN the spin moments within atomic spheres are Ir 0.45, Br 0.05, Cl 0.05 μB.", "The easiest direction comes out as [0.13 0 1]. Spins along b cost 0.54 meV per magnetic atom more, and along [1 0 0.71], the hardest, 3.01. The barrier between the first two is K = 0.370 MJ/m³, to within about 0.109 from the k-points and their smearing.", "Orbital moments within atomic spheres, in second variation, with the spins along [0.13 0 1] and then along b, and positive where parallel to the atom's spin: Ir 0.242 and 0.233; Br 0.007 and 0.005; Cl 0.017 and 0.017 μB.", "The remaining notes are on the crystal's structure and ground state.", "The moments vanish in a run with spin–orbit coupling, so the magnetic order that is given may exist only without it."]}, "run_times": {"this_property": ["r²SCAN single point with force-theorem magnetic anisotropy, 2 runs (9 atoms, 196 k-points, spin-polarised): 94 s and 4.5 min (1,568-point k-mesh for the non-self-consistent bands) on 16 vCPUs (Intel Xeon).", "pymatgen, Ewald sums of magnetic dipoles: 1 s on 4 vCPUs (AMD EPYC).", "Together these used 97 vCPU-minutes."]}}